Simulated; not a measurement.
{"formula": "Ca6AgIn2", "space_group": "P4_2/mnm", "property": "plasma frequency and Fermi velocity", "method": {"name": "r²SCAN", "program": "The DFT code and BoltzTraP2 26.3.1", "known_error": "In our tests on 28 metals, its plasma frequencies missed the measured ones by 13% in the median and were mostly too high, most of all in the magnets Fe and FeSn, at 1.7 and 2.6 times the measured."}, "notes": ["BoltzTraP2 interpolated the bands from 117 irreducible k-points. The sums over the Fermi surface are at 300 K, without spin–orbit coupling. The plasma frequency is Drude's, unscreened. All electrons are taken to have one mean free path λ, which isn't calculated. Correlations that make electrons heavier are left out."], "structure": {"cell": {"a": 10.251, "c": 5.387}, "sites": [["Ca", "4f", 0.3823, 0.3823, 0], ["Ca", "8i", 0.0343, 0.3015, 0], ["Ag", "2a", 0, 0, 0], ["In", "4g", 0.2876, 0.7124, 0]], "relaxed_in": "r²SCAN", "starting_structure": "a calculated one from the Alexandria database"}, "values": {"plasma_frequency_eV": 1.76, "rms_fermi_velocity_1e5_m_per_s": 3.52, "resistivity_times_mean_free_path_1e-16_ohm_m2": 58.7, "lowest_plasma_frequency_eV": 1.37, "highest_plasma_frequency_eV": 1.92, "resistivity_times_mean_free_path_along_best_axis_1e-16_ohm_m2": 51.9, "resistivity_times_mean_free_path_along_worst_axis_1e-16_ohm_m2": 79.6}, "ground_state": {"method": "r²SCAN", "program": "dft", "energy_above_hull_meV_per_atom": 15, "magnetic_order": "none"}, "notes_on_the_results": {"notes": ["The plasma frequency is 1.92 eV in the ab plane and 1.37 along c, with a root mean square of 1.76. On their own k-mesh, these sums have 0.30 states per eV and atom at the Fermi level.", "The resistivity times λ is 51.9 × 10⁻¹⁶ Ω m² in the ab plane and 79.6 along c, with a harmonic mean of 58.7."]}, "run_times": {"this_property": ["r²SCAN single point with band energies, 5 runs (18 atoms, 80 k-points): from 18 s (bands at 27 k-points) to 46 s (bands at 320 k-points) on 16 vCPUs (AMD EPYC), summing to 2.5 min.", "BoltzTraP2, band interpolation and Boltzmann transport, 3 runs (18 atoms, 9 bands): from 2 s (27 irreducible k-points) to 2 s (117 irreducible k-points) on 4 vCPUs (Intel Xeon), summing to 6 s.", "Together these used 40 vCPU-minutes."]}}